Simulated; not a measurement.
{"formula": "VFe2Rh5", "space_group": "Pbam", "property": "relaxed structure and formation energy", "method": {"name": "r²SCAN", "program": "dft", "known_error": "On magnetic metals in our tests, it missed measured formation enthalpies by 0.08 eV per atom and volumes by 2% on average. Its competing phases and elements may have used any of our builds. Put on one zero, their energies agreed within 0.13 meV per atom in nine of ten, but about one magnetic run in fifty ended in another state."}, "notes": ["A learned potential took the relaxation's first steps, and DFT finished it. No distortion of lower symmetry was looked for, except any that an order of spins or orbitals brings, so the crystal may be unstable against one.", "The hull is built from a list of measured and predicted phases of these elements, in the same method. Most of those were relaxed by a learned potential and then loosely by DFT, which in a few left the potential's cell as it was.", "In our tests the cohesive energies of 22 transition metals missed by 0.4 eV per atom on average, and a compound carries its elements' errors in proportion.", "The states at the Fermi level are averaged over about 0.1 eV.", "A label such as Rh1 counts that element's sites, in the structure's order.", "The formation energy is relative to bcc V, ferromagnetic bcc Fe and fcc Rh.", "Our list of phases has no other structure of this formula, so none was compared.", "r²SCAN puts the magnetic metals Cr, Fe and Co too low in energy beside many of their compounds, so one that has been made can seem unstable, most of all where that element is among its competing phases. In our tests, the formation energies of CoSb, Co₂P, Zr₂Co, HfCo₂, FeGe, FeSi and Cr₃Si lay about 0.1 to 0.2 eV per atom above measured ones, but those of Pt's alloys with Cr or Fe (CrPt₃, FePt, FePt₃ and Fe₃Pt) lay about as far below.", "The calculation leaves out spin–orbit coupling, which is strong on Rh, and can change or remove the moments, and with them the order and any gap.", "r²SCAN can give a metal moments that are too large, or that the real one lacks, and can choose the wrong order."], "caution": "Some of these results are doubtful; see the notes after them.", "structure": {"cell": {"a": 5.258, "b": 10.204, "c": 4.055}, "sites": [["V", "2a", 0, 0, 0], ["Fe", "4h", 0.1687, 0.3613, 0.5], ["Rh", "2c", 0, 0.5, 0], ["Rh", "4g", 0.1017, 0.7681, 0], ["Rh", "4h", 0.1832, 0.1078, 0.5]], "relaxed_in": "r²SCAN", "before_relaxation": {"source": "a calculated one from the Alexandria database", "space_group": "Pbam", "cell": {"a": 5.333, "b": 10.621, "c": 3.844}, "sites": [["V", "2a", 0, 0, 0], ["Fe", "4h", 0.2341, 0.3732, 0.5], ["Rh", "2c", 0, 0.5, 0], ["Rh", "4g", 0.0214, 0.7557, 0], ["Rh", "4h", 0.23, 0.1192, 0.5]]}}, "values": {"formation_energy_eV_per_atom": -0.239, "energy_above_hull_meV_per_atom": 90, "cohesive_energy_eV_per_atom": 5.39, "band_gap_eV": 0.0, "states_at_fermi_level_per_eV_per_atom": 0.46, "unenhanced_sommerfeld_coefficient_mJ_per_K2_per_mol_of_atoms": 1.08, "density_g_per_cm3": 10.34, "volume_Å3_per_atom": 13.6, "magnetic_order": "ferrimagnetic", "kind_of_order_is_decided_in_this_method": true, "net_moment_μB_per_formula_unit": 9.01, "dimensions_of_bonding": 3, "is_polar": false, "nearest_neighbours_Å": {"V–Rh": 2.43, "Fe–Rh": 2.54}, "neighbours": {"V": "8 Rh (2 at 2.43, 4 at 2.50 and 2 at 2.63 Å) and 4 Fe at 3.02 Å", "Fe": "10 Rh at 2.54 to 2.81 Å and 2 V at 3.02 Å", "Rh1": "4 Fe at 2.63 Å, 2 V at 2.63 Å and 6 Rh (2 at 2.79 and 4 at 2.85 Å)", "Rh2": "1 V at 2.43 Å, 4 Fe (2 at 2.54 and 2 at 2.81 Å) and 7 Rh at 2.65 to 2.84 Å", "Rh3": "2 V at 2.50 Å, 4 Fe at 2.57 to 2.72 Å and 7 Rh at 2.82 to 2.92 Å"}, "shortest_distances_of_other_pairs_Å": {"Fe–Fe": 3.34}, "lowest_mixture_of_other_formulas": [{"formula": "FeRh", "space_group": "Pm-3m", "share_of_atoms": 0.5, "formation_energy_eV_per_atom": -0.235, "structure_is_from": "the Materials Project"}, {"formula": "VRh3", "space_group": "P6_3/mmc", "share_of_atoms": 0.5, "formation_energy_eV_per_atom": -0.424, "structure_is_from": "the Materials Project"}], "energy_above_that_mixture_meV_per_atom": 90}, "notes_on_the_results": {"notes": ["The crystal's relaxation moved far from the starting structure.", "The VRh₃ in the mixture lies 9 meV per atom below a measured form, which is in space group Pm-3m (COD 1523066)."]}, "run_times": {"relaxation_and_ground_state": ["The learned potential PET-OMat, first guess at the structure, which DFT may not use (16 atoms): 8 s on 4 vCPUs (AMD EPYC).", "r²SCAN single point (16 atoms, 48 k-points, spin-polarised): 1.9 min on 4 vCPUs (Intel Xeon).", "r²SCAN relaxation, 4 runs (spin-polarised): from 32 s (16 atoms, 180 k-points, 2 steps) to 1.7 min (32 atoms, 96 k-points, 7 steps) on 16 vCPUs (Intel Xeon), summing to 4.2 min.", "r²SCAN single point, 2 runs: 22 s (16 atoms, 210 k-points, light settings) and 38 s (32 atoms, 24 k-points, spin-polarised) on 4 vCPUs (Intel Xeon).", "r²SCAN single point, 19 runs (spin-polarised): from 18 s (16 atoms, 240 k-points, light settings) to 2.7 min (32 atoms, 210 k-points) on 16 vCPUs, summing to 14 min.", "r²SCAN single point with band energies (16 atoms, 400 k-points, bands at 197 k-points, spin-polarised): 88 s on 16 vCPUs (Intel Xeon).", "Together these used 5.4 vCPU-hours."]}}